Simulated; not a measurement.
{"formula": "CuAuGa2O4", "space_group": "P-6m2", "property": "point defect", "of": {"defect": "Ga on Cu's site"}, "method": {"name": "DD-RSH-CAM supercell at one k-point, with the atoms held where r²SCAN left them after a search in PBEsol, and corrected for its size", "program": "VASP 6.6.1, with our DFT code for the band gap and the permittivities, and pydefect 0.10.1 for the correction"}, "notes": ["Charges from +2 to 0 were calculated, in a supercell of 96 atoms whose images lie 10.3 Å apart. There, at one mean-value k-point, away from Γ, VASP relaxed eight defect structures with PBEsol, and then, with r²SCAN, the best at each charge that the defect held. A relaxation stops, often at its first step in the second functional, once it is predicted to gain under 4 meV more in the first or 8 meV in the second, and that gain is counted. One that runs out of steps may have up to 50 meV left. The size correction (after Kumagai and Oba) uses a static permittivity of 8.1 to 12.3 by axis.", "Only the nearest neighbours are listed, so longer bonds may be left out.", "The remaining notes are on the crystal's structure and ground state.", "r²SCAN binds monovalent Cu in oxides too weakly against divalent Cu and the metal, by about 0.1 eV for each Cu atom in our test against measurement. So it makes Cu₂O unstable against CuO and Cu, though the real one is stable.", "r²SCAN puts Cu's and Ag's filled d levels too high, so such a compound's gap is typically 0.8 to 1.5 eV too narrow, and can close."], "caution": "Some of these results are doubtful; see the notes after them.", "values": {"host_band_gap_eV": 1.88, "stable_charges": [1, 0], "further_charges_may_be_stable": true, "transition_levels": [{"charges": "+1/0", "above_valence_band_eV": 1.39, "below_conduction_band_eV": 0.49}]}, "structure": {"cell": {"a": 2.986, "c": 11.879}, "sites": [["Cu", "1a", 0, 0, 0], ["Au", "1d", "1/3", "2/3", 0.5], ["Ga", "2i", "2/3", "1/3", 0.2402], ["O", "2g", 0, 0, 0.1556], ["O", "2h", "1/3", "2/3", 0.3236]], "relaxed_in": "r²SCAN", "starting_structure": "a calculated one from the Open Quantum Materials Database"}, "ground_state": {"method": "r²SCAN", "program": "our DFT code", "energy_above_hull_meV_per_atom": 77, "magnetic_order": "none"}, "notes_on_the_results": {"notes": ["VASP then ran DD-RSH-CAM on three of the defect's structures and on the perfect cell, with the atoms held. Those are the states that were stable in r²SCAN or might become so, and the hybrid hasn't tested any other charge. The valence-band top is the perfect cell's highest level, moved by r²SCAN's step from its k-point to the true top, and the gap of 1.9 eV is DD-RSH-CAM's by our DFT code. These values leave out spin–orbit coupling, which narrows the ground state's gap by 0.09 eV. DD-RSH-CAM's share of exact exchange falls from 100% at short range to 15% at long range, which is the inverse of the crystal's electronic permittivity, and is half way between at 0.3 Å. Where a band edge is made of d levels whose shell isn't full, DD-RSH-CAM's gap can be far too wide: by 1 to 3 eV in the monoxides from MnO to NiO (Liu et al., 2020, J. Phys.: Condens. Matter 32, 015502). In our tests it is 0.7 eV too wide in TiO₂, whose shell is empty, and in LiCoO₂, whose cobalt has no moment, it is 6.5 eV where HSE06 gives 4.2. In our tests DD-RSH-CAM gives Cu₂O its measured gap, but makes those of CuCl, CuBr and CuI 0.5 to 0.8 eV too wide.", "As the Fermi level rises through the gap, the defect's charge goes from +1 to 0. (+1/0) lies 1.39 eV above the valence-band top and 0.49 eV below the conduction-band bottom. No negative state was found to be stable in the gap.", "Counting from the valence-band top, the study from r²SCAN's energies, in HSE06's gap of 1.5 eV, has (+2/+1) at 0.14 eV; (+1/0) at 0.72 eV. That puts (+2/+1) 1.35 eV and (+1/0) 0.77 eV below HSE06's conduction-band bottom.", "At a charge of +1, with one unpaired electron and 58% of the atoms' spin on two Cu, it has 2 O at 1.93 Å, where Cu had 2 O at 1.85 Å, and lies 0.7 Å off the site. At a charge of 0, it has 2 O at 2.01 Å, where Cu had 2 O at 1.85 Å, and lies 0.7 Å off the site.", "At a charge of +2, DD-RSH-CAM leaves a force of 1.1 eV/Å, net of any in the perfect cell, on an atom of a localised state that misses being stable by 0.06 eV, so that state might gain up to some tenths of an eV by relaxing.", "No run was made at a negative charge, since the search stops where PBEsol shows no level of the defect's own for more electrons, so such a state isn't ruled out."], "on_the_method": {"known_error": "This sort of defect wasn't checked systematically, but donors' levels deeper than 0.1 eV were 0.4 eV from measured ones on average, and anion vacancies' 0.2 eV."}}, "run_times": {"this_property": ["Our DFT code, r²SCAN DFPT permittivity and Born charges with their ground state (8 atoms, 243 k-points, further k-points of its own for the field's response): 24 s on 4 vCPUs (AMD EPYC).", "Our DFT code, RPA@r²SCAN dielectric matrix at one q-point with its ground state (8 atoms, 9 k-points, 823 empty bands, 150 eV screening cutoff): 27 s on 4 vCPUs (Intel Xeon).", "Our DFT code, DD-RSH-CAM single point (8 atoms, 243 k-points): 37 s on 16 vCPUs (Intel Xeon).", "Our DFT code, DD-RSH-CAM's screened stand-in single point with band energies (8 atoms, 243 k-points, bands at 2 k-points): 62 s on 16 vCPUs (Intel Xeon).", "Our DFT code, r²SCAN single point (8 atoms, 128 k-points): 10 s on 4 vCPUs (Intel Xeon).", "Our DFT code, HSE06 single point with band energies (8 atoms, 243 k-points, bands at 2 k-points): 48 s on 16 vCPUs (Intel Xeon).", "Our DFT code, r²SCAN single point with band energies (8 atoms, 300 k-points, bands at 4 k-points): 9 s on 4 vCPUs (Intel Xeon).", "Our DFT code, r²SCAN DFPT Γ-point phonons, permittivity and Born charges with their ground state (8 atoms, 243 k-points, further k-points of its own for the field's response): 52 s on 16 vCPUs (Intel Xeon).", "pydefect, finite-size charge corrections, 9 runs: 2 to 4 s each on 4 vCPUs (Intel Xeon), summing to 29 s.", "Its runs, timed or not, include those on the perfect crystal, and the semilocal search for the defect's structures."]}}